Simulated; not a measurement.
{"formula": "InGeS3", "space_group": "C2/m", "property": "spin–orbit splittings at the band edges", "method": {"name": "r²SCAN with spin–orbit coupling", "program": "dft", "known_error": "In our tests on 11 semiconductors with no atom heavier than tellurium, r²SCAN's split-off energies were typically 5% under the measured ones (in Carrier and Wei, arXiv:cond-mat/0403409), while its gaps are usually too narrow, and its spin splittings have had only one test against measurement (Sakano et al., arXiv:1205.3005)."}, "notes": ["The bands, and so the gap, were made self-consistent with spin–orbit coupling, with no atom moved.", "The crystal has an inversion, which with time reversal keeps every level twofold, so no band's spins are split.", "Coordinates of k are in the reciprocal axes of the conventional cell."], "caution": "The crystal's structure or ground state is in some doubt; see the notes after the results.", "structure": {"cell": {"a": 12.357, "b": 3.628, "c": 10.1, "beta": 90.83}, "sites": [["In", "4i", 0.0955, 0, 0.4294], ["Ge", "4i", 0.3999, 0, 0.201], ["S", "4i", 0.1456, 0, 0.9227], ["S", "4i", 0.3097, 0, 0.3903], ["S", "4i", 0.4227, 0, 0.7581]], "relaxed_in": "r²SCAN+rVV10", "starting_structure": "a calculated one from the Alexandria database"}, "values": {"r²SCAN_gap_without_the_coupling_eV": 0.93, "r²SCAN_gap_with_the_coupling_eV": 0.93, "valence_top_at": "near k = (0.01, 0.16, 0)", "conduction_bottom_at": "near k = (0.54, 0, −0.19)", "valence_spin_splitting_meV": 0, "valence_spin_splitting_coefficient_α_eV_Å": 0, "conduction_spin_splitting_meV": 0, "conduction_spin_splitting_coefficient_α_eV_Å": 0}, "ground_state": {"method": "r²SCAN+rVV10", "program": "dft", "energy_above_hull_meV_per_atom": 87, "magnetic_order": "none"}, "notes_on_the_results": {"notes": ["Without the coupling, neither edge is a threefold level that lies clear of the other bands, so no split-off energy is given.", "The remaining notes are on the crystal's structure and ground state.", "The crystal lies 87 meV per atom above another structure of this formula, one from our own calculations in space group R-3.", "At its size, the gap in r²SCAN+rVV10 is typically 20 to 40% too narrow, by our tests, and can be under half the real one."]}, "run_times": {"this_property": ["r²SCAN single point, 2 runs (10 atoms): 7 s (60 k-points) and 12 s (160 k-points) on 4 vCPUs (AMD EPYC).", "r²SCAN single point with band energies (10 atoms, 60 k-points, bands at 106 k-points): 8 s on 16 vCPUs (AMD EPYC).", "r²SCAN single point with band energies, 2 runs (10 atoms, 60 k-points): 12 s (bands at 22 k-points) and 14 s (bands at 26 k-points) on 4 vCPUs (AMD EPYC).", "r²SCAN+SOC single point with band energies (10 atoms, 60 k-points, with a search for the band edges over many further k-points): 15 s on 16 vCPUs (AMD EPYC).", "Together these used 9.1 vCPU-minutes."]}}